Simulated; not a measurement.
{"formula": "Sc2MgPt4Ga", "space_group": "P4/mmm", "property": "plasma frequency and Fermi velocity", "method": {"name": "r²SCAN", "program": "The DFT code and BoltzTraP2 26.3.1", "known_error": "In our tests on 28 metals, its plasma frequencies missed the measured ones by 13% in the median and were mostly too high, most of all in the magnets Fe and FeSn, at 1.7 and 2.6 times the measured."}, "notes": ["BoltzTraP2 interpolated the bands from 164 irreducible k-points. The sums over the Fermi surface are at 300 K, without spin–orbit coupling. The plasma frequency is Drude's, unscreened. All electrons are taken to have one mean free path λ, which isn't calculated. Correlations that make electrons heavier are left out."], "caution": "The crystal's structure or ground state is in some doubt; see the notes after the results.", "structure": {"cell": {"a": 4.71, "c": 5.879}, "sites": [["Sc", "1a", 0, 0, 0], ["Sc", "1d", 0.5, 0.5, 0.5], ["Mg", "1b", 0, 0, 0.5], ["Pt", "4i", 0, 0.5, 0.2472], ["Ga", "1c", 0.5, 0.5, 0]], "relaxed_in": "r²SCAN", "starting_structure": "a calculated one from the Open Quantum Materials Database"}, "values": {"plasma_frequency_eV": 5.99, "rms_fermi_velocity_1e5_m_per_s": 7.94, "resistivity_times_mean_free_path_1e-16_ohm_m2": 11.5, "lowest_plasma_frequency_eV": 2.11, "highest_plasma_frequency_eV": 7.19, "resistivity_times_mean_free_path_along_best_axis_1e-16_ohm_m2": 8.08, "resistivity_times_mean_free_path_along_worst_axis_1e-16_ohm_m2": 69.3}, "ground_state": {"method": "r²SCAN", "program": "dft", "energy_above_hull_meV_per_atom": 44, "magnetic_order": "none"}, "notes_on_the_results": {"notes": ["The plasma frequency is 7.19 eV in the ab plane and 2.11 along c, with a root mean square of 5.99. On their own k-mesh, these sums have 0.36 states per eV and atom at the Fermi level.", "The resistivity times λ is 8.08 × 10⁻¹⁶ Ω m² in the ab plane and 69.3 along c, with a harmonic mean of 11.5.", "The remaining notes are on the crystal's structure and ground state.", "Started from a learned potential's guess instead, DFT relaxes the crystal into another form, with space group P4/mmm and 16.10 Å³ per atom, which is 6 meV per atom lower, and which the energy above the hull doesn't count."]}, "run_times": {"this_property": ["r²SCAN single point with band energies, 2 runs (8 atoms, 360 k-points): 23 s (bands at 70 k-points) and 26 s (bands at 164 k-points) on 4 vCPUs (Intel Xeon).", "r²SCAN single point with band energies (8 atoms, 360 k-points, bands at 320 k-points): 8 s on 16 vCPUs (AMD EPYC).", "BoltzTraP2, band interpolation and Boltzmann transport, 2 runs (8 atoms, 5 bands): 9 s (70 irreducible k-points) and 12 s (164 irreducible k-points) on 4 vCPUs (AMD EPYC).", "Together these used 6.8 vCPU-minutes."]}}